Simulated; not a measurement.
{"formula": "UBC", "space_group": "Cmcm", "property": "electron–phonon coupling and superconductivity", "method": {"name": "An attempt at harmonic phonons and their coupling to the electrons by linear response in r²SCAN, without spin–orbit coupling, and then at the isotropic Eliashberg equations, with an assumed μ* of 0.13, the conventional value (arXiv:cond-mat/9604124), which we take at the phonons' root mean square energy", "program": "dft", "known_error": "In our tests on 39 superconductors it gave 0.3 to 5.5 times the measured transition temperature, and typically 1.3 times, on 20 its λ was typically 1.5 times the value inferred from experiment, and a few metals that hardly superconduct, or don't, got transitions of up to 12 K, but no crystal in those tests has f electrons among its bands. None of those had U or a heavier element."}, "notes": ["r²SCAN treats the f electrons of U as ordinary band electrons, which is wrong where they are nearly localised. Their repulsion, which is left out, makes them heavier, and can break pairs or bind them without phonons, so the real heat capacity and transition may be quite different. Spin–orbit coupling is left out, which may matter with U.", "The remaining notes are on the crystal's structure and ground state.", "A partly filled 5f shell has several states in r²SCAN, and a calculation can end in one that is up to 0.1 eV per atom above the lowest, with another gap and another ranking of the magnetic orders. In our tests, r²SCAN's volumes for metals with moments on uranium ran from 4% too small to 7% too large. In our tests against measurement, r²SCAN bound uranium's carbides too weakly, by 0.05 to 0.3 eV per atom, and most where they have least carbon.", "DFT can miss strong correlation in the 5f bands of uranium, so the real states at the Fermi level may be quite different.", "r²SCAN can give a metal moments that are too large, or that the real one lacks, and can choose the wrong order."], "caution": "Some of these results are doubtful; see the notes after them.", "structure": {"cell": {"a": 3.658, "b": 12.001, "c": 3.321}, "sites": [["U", "4c", 0, 0.1385, 0.25], ["B", "4c", 0, 0.4649, 0.25], ["C", "4c", 0, 0.3342, 0.25]], "relaxed_in": "r²SCAN", "starting_structure": "a calculated one from the Materials Project"}, "values": {"electron_phonon_coupling_lambda": null, "superconducting_temperature_K": null}, "ground_state": {"method": "r²SCAN", "program": "dft", "energy_above_hull_meV_per_atom": 0, "magnetic_order": "antiferromagnetic"}, "notes_on_the_results": {"notes": ["No value is given. The ground state has moments, which a run in PBEsol didn't keep, and this calculation is of the crystal without them.", "The run's numbers follow all the same. They may be far off.", "The DFT code relaxed the crystal again in r²SCAN, where its volume is 2.7% smaller. Linear response gave its harmonic phonons and their coupling to the electrons, on a mesh that stands for a supercell 12 Å wide. The electrons' smearing of 0.4 eV, with which the phonons were calculated, can hide a weak charge-density wave. For the sums over the Fermi surface, the phonons and their coupling were interpolated onto a much denser mesh.", "Coupling: λ = 0.15, with 1.10 states per eV per atom at r²SCAN's Fermi level. The phonons that couple have a logarithmic mean of 29.1 meV and a root mean square of 44.0 meV, so λ⟨ω²⟩ = 300 meV². That product goes inversely as the mass of the atoms that move, so it weighs light atoms most, and compares the strength of scattering only between crystals of like masses. The highest phonon is 118.0 meV.", "Phonons under 19.9 meV give half of λ. By wavevector, the 42% of the zone that couples most strongly gives half. The three lowest of the 18 branches give 24%. By the atoms that move, U gives 0.08, B gives 0.03 and C gives 0.04.", "Transition: the isotropic Eliashberg equations give none down to 0.1 K with an assumed repulsion of μ* = 0.13, or even 0.10.", "The coupling makes the electrons 1 + λ = 1.15 times as heavy, and with that their heat capacity over the temperature is γ = 8.98 mJ/(mol K²) per formula unit. The bands alone give a plasma energy of E = 2.8 eV and a Fermi speed of v = 0.18 × 10⁶ m/s, in the mean over directions. With no isotropic transition, no gap, penetration depth or coherence length is given.", "With an eighth of the points on the mesh for the Fermi surface, λ comes out within 1%. The full mesh's density of states is within 3% of the converged one. The phonons' own mesh wasn't refined. At q = (0, 1, 0), q = (0, 1, 0.5), q = (0.5, 0.5, 0) and q = (0.5, 0.5, 0.5) in the reciprocal axes of the cell that is given, where a distortion would double the primitive cell, the phonons are merely interpolated, so an instability there could be missed.", "The remaining notes are on the crystal's structure and ground state.", "The ground state's moments on uranium are the spins alone, without the orbital moments that spin–orbit coupling brings. The real moments on uranium, and their order, may be quite different, and in many such metals they vanish."]}, "run_times": {"this_property": ["r²SCAN single point, 2 runs (6 atoms): 6 s (128 k-points) and 19 s (1,188 k-points) on 4 vCPUs (Intel Xeon).", "r²SCAN relaxation (6 atoms, 480 k-points, 8 steps): 91 s on 4 vCPUs (Intel Xeon).", "r²SCAN DFPT electron–phonon coupling with its ground state, Boltzmann resistivity and Eliashberg equations (6 atoms, 540 k-points, 20-point q-mesh, 10,240-point fine k- and q-mesh): 3.3 h on 60 vCPUs (Intel Xeon).", "Together these used 199 vCPU-hours."]}}